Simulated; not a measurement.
{"formula": "CaPd3Rh4O12", "space_group": "Im-3", "property": "band gap", "method": {"name": "HSE06, without phonons or spin–orbit coupling", "program": "dft", "known_error": "In our tests HSE06 and r²SCAN disagreed on which magnets are half-metals, as on Co₂MnSi and Co₂FeSi, and we have no test of one spin's gap against measurement."}, "notes": ["HSE06 exaggerates a metal's splitting of the spins, and can make a half-metal of one that really has no such gap, or no moments.", "The calculation keeps the crystal's symmetry, so it could miss a gap that needs orbitals or charges to order, or atoms to pair.", "Spin–orbit coupling, which is left out, can open a gap in a partly filled 4d or 5d shell.", "An atomic sphere holds only a third to three quarters of a 4d or 5d ion's spin.", "The remaining notes are on the crystal's structure and ground state.", "Without a U, r²SCAN can turn an insulating oxide or halide with moments into a metal.", "r²SCAN can give a metal moments that are too large, or that the real one lacks, and can choose the wrong order."], "caution": "Some of these results are doubtful; see the notes after them.", "structure": {"cell": {"a": 7.52}, "sites": [["Ca", "2a", 0, 0, 0], ["Pd", "6b", 0, 0.5, 0.5], ["Rh", "8c", 0.25, 0.25, 0.25], ["O", "24g", 0, 0.1751, 0.302]], "relaxed_in": "r²SCAN", "starting_structure": "a calculated one from the Alexandria database"}, "values": {"band_gap_eV": 0.0, "gap_of_one_spin_eV": 2.14, "sizes_of_the_largest_moments_within_atomic_spheres_μB": {"Rh": 0.39, "Pd": 0.19, "O": 0.12}}, "ground_state": {"method": "r²SCAN", "program": "dft", "energy_above_hull_meV_per_atom": 73, "band_gap_eV": 0.0, "magnetic_order": "ferromagnetic"}, "notes_on_the_results": {"notes": ["It is a half-metal in HSE06: the majority spin has a gap of 2.14 eV, with the Fermi level about 0.3 eV above the gap's lower edge.", "In r²SCAN it isn't a half-metal.", "HSE06's run for the gap ends with other moments than the ground state's: the net moment per formula unit goes from 2.10 to 4.00 μB."]}, "run_times": {"this_property": ["HSE06 single point with band energies, 2 runs (20 atoms, 4×4×4 k-mesh, bands at 5 k-points, spin-polarised): 70 s to 3.1 min each on 16 vCPUs (Intel Xeon).", "PBEsol+U single point, 6 runs (20 atoms, 3×3×3 k-mesh, spin-polarised): 9 s to 2.1 min each on 4 vCPUs (Intel Xeon), summing to 4.3 min.", "PBEsol+U search for the lowest filling of the orbitals (20 atoms, 3×3×3 k-mesh, spin-polarised, light settings): 58 s on 4 vCPUs (Intel Xeon).", "Together these used 90 vCPU-minutes."]}}